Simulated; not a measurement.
{"formula": "HfZrCr4", "space_group": "F222", "property": "magnetic moments under pressure", "method": {"name": "r²SCAN, from cells of slightly less and more volume with the shape and atoms relaxed, at 0 K", "program": "dft", "known_error": "In our tests of r²SCAN on three strongly magnetic metals, the net moment's fall with pressure was within 12% of the measured one in two of them, but three times too small in YFe₂, and in 29 crystals whose d ln m/d ln V was 1 or more, another meta-GGA found no magnetic order in half, and typically differed by a factor of two in the rest."}, "notes": ["r²SCAN can give V, Cr or Mn moments that are too large, or that the real metal lacks, and may then make it far too soft. In one test, on ten metals in which a third or more of the atoms were of those elements and had at least 1 μB, three bulk moduli were 24 to 43% below the measured ones, and the rest within 18%.", "The values leave out spin–orbit coupling.", "The remaining notes are on the crystal's structure and ground state.", "r²SCAN puts the magnetic metals Cr, Fe and Co too low in energy beside many of their compounds, so one that has been made can seem unstable, most of all where that element is among its competing phases.", "r²SCAN can give a metal moments that are too large, or that the real one lacks, and can choose the wrong order."], "structure": {"cell": {"a": 7.17, "b": 7.187, "c": 7.531}, "sites": [["Hf", "4a", 0, 0, 0], ["Zr", "4c", 0.25, 0.25, 0.25], ["Cr", "16k", 0.1218, 0.1286, 0.625]], "relaxed_in": "r²SCAN", "starting_structure": "a calculated one from the Open Quantum Materials Database"}, "values": {"log_moment_slope_with_log_volume": 3.02, "hydrostatic_bulk_modulus_GPa": 69.2}, "ground_state": {"method": "r²SCAN", "program": "dft", "energy_above_hull_meV_per_atom": 112, "magnetic_order": "antiferromagnetic"}, "notes_on_the_results": {"notes": ["With 2% less and more volume (steps of 0.02 in ln V), and the shape and atoms relaxed, in the same magnetic order, the pressure changes by +1.41 and −1.36 GPa, which is a bulk modulus of 69.2 GPa. Each 1% of volume changes a by 0.32%, b by 0.32% and c by 0.36%.", "The integral of the spin density's size, which is 1.88 μB per atom, changes by −6.37% when squeezed and by +5.71% when stretched, so d ln m/d ln V is 3.02.", "The remaining notes are on the crystal's structure and ground state.", "The crystal's structure is within 0.1 Å of space group I-4m2.", "The crystal's relaxation began in space group F-43m with 6 atoms in the primitive cell, and didn't keep that symmetry."]}, "run_times": {"this_property": ["r²SCAN relaxation in a fixed cell, 6 runs (12 atoms, 500 k-points, spin-polarised): from 40 s (1 step) to 95 s (4 steps) on 16 vCPUs (AMD EPYC), summing to 7.5 min."]}}